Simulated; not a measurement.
{"formula": "CsAgF3", "space_group": "I4/mcm", "property": "altermagnetism and spin splitting", "method": {"name": "r²SCAN", "program": "dft", "known_error": "Its classing of a given order agreed with a second analysis for all 137 antiferromagnets in our tests, so it is as sure as the calculated order and structure."}, "notes": ["These values belong to the calculated collinear order, which may well not be the real one, and another order would have others.", "In the calculated order, spins are opposed in all of the Ag–Ag pairs at 4.29 Å and in none at 4.56 Å. The real crystal's pattern can be another.", "The remaining notes are on the crystal's structure and ground state.", "r²SCAN can choose the wrong magnetic order, or give one to a crystal that really has none."], "caution": "The crystal's structure or ground state is in some doubt; see the notes after the results.", "values": {"is_altermagnet": false, "largest_spin_moment_within_a_sphere_μB": 0.42}, "structure": {"cell": {"a": 6.451, "c": 8.585}, "sites": [["Cs", "4a", 0, 0, 0.25], ["Ag", "4d", 0, 0.5, 0], ["F", "4b", 0, 0.5, 0.25], ["F", "8h", 0.2279, 0.7279, 0]], "relaxed_in": "r²SCAN", "starting_structure": "a measured one from the Crystallography Open Database"}, "ground_state": {"method": "r²SCAN", "program": "dft", "energy_above_hull_meV_per_atom": 0, "magnetic_order": "antiferromagnetic"}, "notes_on_the_results": {"notes": ["It isn't an altermagnet, since a translation takes one spin's atoms to the other's, which makes the two spins' bands the same at every k-point. None of the orders that were searched is one.", "The remaining notes are on the crystal's structure and ground state.", "Without a U, the gap in r²SCAN of a compound with moments on an open d shell can be several times too narrow."]}}